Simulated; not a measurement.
{"reaction": "Co(MeCp)2 + H2 → Co(MeCp)H + MeCpH", "what": "Exchange of MeCp in bis(methylcyclopentadienyl)cobalt with H2, in the gas", "ligands": {"MeCp": "methylcyclopentadienyl"}, "about": "Each species is calculated as one uncharged molecule in vacuum, in its lowest form found, whatever its form in a real solid, liquid or vapour. Molecules are chosen to fill series, and some have never been made.", "series": ["Exchange of X in CoX2 with H2, in the gas", "Exchange of MeCp in Co(MeCp)2 with a co-reactant, in the gas"], "method": {"program": "The DFT code, in Gaussian basis sets, with all electrons and scalar relativity (X2C).", "structures": "Shapes, conformers and spins were searched with the learned potential OrbMol-v2. The lowest few of each spin were then relaxed in PBE0-D3(BJ), which also gave the harmonic vibrations. That used x2c-TZVPPall on C and H, and the energies' basis on other atoms.", "energies": "Single points on those structures, each with a search for lower electronic states, in x2c-TZVPPall (quadruple zeta from K on) with added diffuse functions, and with no counterpoise correction. Open shells are unrestricted, and so is a singlet where that lowers it. Each species has the spin that is lowest in ωB97M-V, which is the main method. ωB97M(2) is a double hybrid. Its second-order term can fail badly for a partly filled d shell, above all in the first row.", "CCSD(T)": "On restricted Hartree–Fock orbitals, in x2c-TZVPPall, plus MP2's change on going to x2c-QZVPPall with added diffuse functions. Hf to Hg instead have cc-pwCVTZ-PP and cc-pwCVQZ-PP, with core potentials. The valence is correlated, with any shells just under it, and the rest is frozen. It isn't extrapolated to a complete basis.", "thermal_terms": "An ideal gas at 1 bar, of rigid rotors with PBE0-D3(BJ)'s unscaled harmonic vibrations. The entropy of modes under about 100 cm⁻¹ is damped by Grimme's formula. Only one conformer counts, so entropies and free energies of floppy molecules are rough. All the methods share these terms, and the spin–orbit shift.", "charges_and_bond_orders": "Intrinsic charges and spin populations come from the DFT code's own form of intrinsic atomic orbitals, and bond orders are Wiberg–Mayer indices in similar orbitals.", "spin_orbit_coupling": "Only degenerate radicals' first-order lowering is counted, from their PBE0 orbitals, or for a free atom from the DFT code's built-in PBE atom."}, "check_against_measurements": "This reaction counts as unchecked, as the check had too few cases like it. On 30 measured exchange enthalpies (nearly all the mean, per ligand, of replacing all of a centre's halides, methyls or hydrides with HF or water), ωB97M-V is off by a mean of 5 kJ/mol (11%), and passes the marks that were set beforehand.", "check_of_the_search": "Of 139 random reactions that were searched again, with 2.5 times the effort and other random starts, 0 of 263 species and 2 of 32 saddles came out over 4 kJ/mol lower. The largest fall in a barrier was 41 kJ/mol (13%). The reaction enthalpies moved by a mean of 0.1 kJ/mol (0.04%). That leaves out 1 whose repeat hadn't ended.", "doubts": ["Some of these results are doubtful; see the notes after them."], "products_less_reactants": {"enthalpy_at_298_K_kJ_per_mol": {"ωB97M-V": 148.7, "PBE0-D3(BJ)": 145.2, "r²SCAN-D4": 200.2, "ωB97M(2)": 295.1, "CCSD(T)": 221.8}, "agreement": "The 5 values agree on its sign. They span 150 kJ/mol, or 101% of ωB97M-V's.", "its_parts_kJ_per_mol": {"ωB97M-V electronic energy": 141.3, "spin–orbit shift": 0.0, "PBE0-D3(BJ) zero-point energy": 12.7, "heating to 298 K": -5.4}, "PBE0-D3(BJ)_entropy_at_298_K_J_per_mol_K": 88, "ωB97M-V_Gibbs_energy_at_1_bar_kJ_per_mol": {"298 K": 122, "500 K": 105, "700 K": 88}, "D3(BJ)_dispersion's_part_of_PBE0's_value_kJ_per_mol": 18.1}, "barrier": {"path": "One step, in the reactant's spin, in which one molecule of the co-reactant binds to the centre, and passes a hydrogen to the leaving ligand's donor atom. No other mechanism was searched, and one may be faster. Oxidative addition followed by reductive elimination, a common path on a centre with d electrons to spare, wasn't searched. No saddle in the product's spin was searched, nor the crossing to it, so the real rate may be higher or lower by powers of ten.", "search": "It's the lowest found in 24 tries with the learned potential OrbMol-v2, refined in PBE0-D3(BJ). Only the potential's own saddle, which lies close by, was followed downhill to both sides.", "check_against_measurements": "This kind of step is unchecked, as the check had no such case. A check on 9 measured activation energies (of β-hydride elimination from alkyls of B, Al and Ga, and of the decay of SiH4, Si2H6 and GeH4) missed its marks, as only 5 gave a saddle in PBE0. With ωB97M-V added for such saddles, 9 of the same cases give one, and ωB97M-V is off by a mean of 10 kJ/mol (6.3%), and most on Si2H6, whose saddle lies under its products. Its changes between like molecules are 83% off, and too few are clear for a verdict.", "notes": ["The saddle is a doublet, and leads to products of that spin or to their complex. Reaching the quartet product needs a change of spin, and a saddle in that spin may lie lower."], "from_the_separate_reactants_to_the_saddle_without_tunnelling": {"enthalpy_at_298_K_kJ_per_mol": {"ωB97M-V": 152.7, "PBE0-D3(BJ)": 132.3, "r²SCAN-D4": 129.4, "ωB97M(2)": 170.4, "CCSD(T)": 162.5}, "agreement": "The 5 values agree on its sign. They span 41 kJ/mol, or 27% of ωB97M-V's.", "its_parts_kJ_per_mol": {"ωB97M-V electronic energy": 150.6, "spin–orbit shift": 0.0, "PBE0-D3(BJ) zero-point energy": 9.4, "heating to 298 K": -7.2}, "PBE0-D3(BJ)_entropy_at_298_K_J_per_mol_K": -105, "ωB97M-V_Gibbs_energy_at_1_bar_kJ_per_mol": {"298 K": 184, "500 K": 208, "700 K": 233}, "D3(BJ)_dispersion's_part_of_PBE0's_value_kJ_per_mol": -3.1}, "saddle_in_PBE0-D3(BJ)": {"imaginary_wavenumber_cm⁻¹": 1122, "breaking": [{"bond": "H–H", "length_Å": 1.209, "order": 0.27}, {"bond": "Co–C", "length_Å": 2.557, "order": 0.09}], "forming": [{"bond": "C–H", "length_Å": 1.391, "order": 0.46}, {"bond": "Co–H", "length_Å": 1.512, "order": 0.46}], "moving_hydrogen's_intrinsic_charge_e": 0.12, "centre's_intrinsic_charge_e": 0.83, "atoms_Å": "Co 0.000 0.000 0.000; C -1.445 -1.072 1.108; C -1.948 0.225 0.773; C -2.423 1.256 1.739; C -2.006 0.313 -0.640; C -1.455 -0.872 -1.170; C -1.138 -1.750 -0.080; H -1.289 -1.438 2.111; H -3.489 1.129 1.945; H -2.280 2.264 1.347; H -1.897 1.184 2.692; H -2.330 1.172 -1.206; H -1.314 -1.094 -2.216; H -0.710 -2.736 -0.166; C 2.292 0.373 1.071; C 3.087 1.102 0.121; C 4.389 0.637 -0.429; C 2.291 2.103 -0.387; C 1.045 2.126 0.295; C 1.060 1.141 1.295; H 2.684 -0.344 1.782; H 4.257 -0.230 -1.085; H 4.862 1.422 -1.019; H 5.083 0.341 0.361; H 2.550 2.741 -1.221; H 0.280 2.880 0.172; H 0.487 1.140 2.211; H 1.085 -0.316 -1.005; H 1.705 -0.343 0.032"}}, "rates": {"method": "Transition-state theory for this one path, with no tunnelling or recrossing, for a free precursor molecule in 100 Pa of the co-reactant. It's capped where the step or its reverse would outrun the collisions of hard spheres 5 Å across. Oxidative addition followed by reductive elimination, a common path on a centre with d electrons to spare, wasn't searched. No saddle in the product's spin was searched, nor the crossing to it, so the real rate may be higher or lower by powers of ten. It's the forward rate alone, in the high-pressure limit, so a small molecule at a reactor's pressure can be far slower, and a surface far faster. The rates aren't checked against measurements, and an error of 10 kJ/mol changes one 8-fold at 300 °C. The methods share their entropies, whose error can be tenfold too, and isn't in the spread.", "200 °C": {"log10_of_the_rate_per_s": {"ωB97M-V": -12.6, "PBE0-D3(BJ)": -10.3, "r²SCAN-D4": -10.8, "ωB97M(2)": -21.2, "CCSD(T)": -13.7}, "spread_across_methods_in_powers_of_ten": 10.9, "in_ωB97M-V": {"set_by": "the saddle", "ΔH_kJ_per_mol": 150, "log10_of_the_prefactor_of_exp(−ΔH/RT)_per_s": 3.9}}, "300 °C": {"log10_of_the_rate_per_s": {"ωB97M-V": -9.7, "PBE0-D3(BJ)": -7.8, "r²SCAN-D4": -7.6, "ωB97M(2)": -15.6, "CCSD(T)": -10.6}, "spread_across_methods_in_powers_of_ten": 8.1, "in_ωB97M-V": {"set_by": "the saddle", "ΔH_kJ_per_mol": 149, "log10_of_the_prefactor_of_exp(−ΔH/RT)_per_s": 3.8}}, "400 °C": {"log10_of_the_rate_per_s": {"ωB97M-V": -7.7, "PBE0-D3(BJ)": -6.1, "r²SCAN-D4": -5.9, "ωB97M(2)": -11.7, "CCSD(T)": -8.4}, "spread_across_methods_in_powers_of_ten": 5.9, "in_ωB97M-V": {"set_by": "the saddle", "ΔH_kJ_per_mol": 148, "log10_of_the_prefactor_of_exp(−ΔH/RT)_per_s": 3.8}}}, "species": [{"species": "Co(MeCp)2", "name": "bis(methylcyclopentadienyl)cobalt", "formula": "C12H14Co", "spin": "doublet", "⟨S²⟩_in_ωB97M-V": 0.77, "spins_tried": ["doublet", "quartet"], "electronic_energies_of_other_low_spins_over_this_one_kJ_per_mol": {"quartet": {"ωB97M-V": 18.7, "PBE0-D3(BJ)": 22.0, "r²SCAN-D4": 64.1, "ωB97M(2)": 146.2}}, "starts_relaxed": {"by the learned potential": 66, "by DFT, until clearly higher": 6}, "in_PBE0-D3(BJ)": {"bonds_to_the_centre": [{"ligand": "MeCp", "count": 2, "binds": "by 5 of its 5 possible donor atoms", "distances_Å": {"Co–C": [2.079, 2.083, 2.091, 2.125, 2.129]}, "sum_of_those_bonds'_orders": 1.23, "ligand's_intrinsic_charge_e": -0.46}], "angles_degrees": {"MeCp–Co–MeCp": [179]}, "centre's_charge_e": {"intrinsic": 0.92, "Bader": 0.74}, "centre's_intrinsic_spin_population": 0.9, "dipole_moment_D": 0.55, "highest_filled_level_eV": -4.25, "orbital_gap_eV": 3.2, "zero_point_energy_kJ_per_mol": 585.0, "entropy_at_298_K_J_per_mol_K": 460, "strongest_harmonic_infrared_bands_[cm⁻¹,km/mol]": [[806, 123], [1058, 30], [1526, 31], [3047, 59], [3138, 26]], "atoms_Å": "Co 0.000 0.000 0.000; C -1.747 0.353 -1.165; C -1.015 -0.773 -1.642; C -0.494 -0.953 -3.026; C -1.014 -1.764 -0.613; C -1.625 -1.208 0.520; C -2.073 0.112 0.180; H -1.929 1.262 -1.717; H -1.259 -1.399 -3.667; H 0.375 -1.611 -3.043; H -0.206 0.001 -3.470; H -0.548 -2.735 -0.680; H -1.734 -1.679 1.485; H -2.578 0.794 0.847; C 1.995 -0.442 0.597; C 1.963 0.437 -0.526; C 2.625 0.199 -1.838; C 1.334 1.652 -0.115; C 0.872 1.472 1.198; C 1.278 0.169 1.639; H 2.415 -1.436 0.603; H 2.640 -0.863 -2.090; H 2.118 0.731 -2.644; H 3.661 0.546 -1.813; H 1.172 2.516 -0.740; H 0.304 2.183 1.779; H 1.068 -0.260 2.606"}}, {"species": "H2", "name": "hydrogen", "formula": "H2", "smiles": "[H][H]", "spin": "singlet"}, {"species": "Co(MeCp)H", "name": "hydrido(methylcyclopentadienyl)cobalt", "formula": "C6H8Co", "spin": "quartet", "⟨S²⟩_in_ωB97M-V": 3.763, "spins_tried": ["doublet", "quartet"], "electronic_energies_of_other_low_spins_over_this_one_kJ_per_mol": {"broken-symmetry doublet (a mixture of spins, with ⟨S²⟩ = 1.01 in ωB97M-V)": {"ωB97M-V": 62.7, "PBE0-D3(BJ)": 63.5, "r²SCAN-D4": 34.4, "ωB97M(2)": 6.2}}, "starts_relaxed": {"by the learned potential": 50, "by DFT, until clearly higher": 4}, "in_PBE0-D3(BJ)": {"bonds_to_the_centre": [{"ligand": "MeCp", "count": 1, "binds": "by 5 of its 5 possible donor atoms", "distances_Å": {"Co–C": [2.16, 2.161, 2.229, 2.23, 2.291]}, "sum_of_those_bonds'_orders": 0.84, "ligand's_intrinsic_charge_e": -0.62}, {"ligand": "H", "count": 1, "distances_Å": {"Co–H": 1.565}, "bond_order": 0.75, "relaxed_force_constant_N_per_m": 190, "ligand's_intrinsic_charge_e": -0.42}], "angles_degrees": {"H–Co–MeCp": [147]}, "centre's_charge_e": {"intrinsic": 1.04, "Bader": 0.84}, "centre's_intrinsic_spin_population": 2.73, "dipole_moment_D": 1.77, "highest_filled_level_eV": -6.33, "orbital_gap_eV": 4.37, "zero_point_energy_kJ_per_mol": 307.4, "entropy_at_298_K_J_per_mol_K": 366, "strongest_harmonic_infrared_bands_[cm⁻¹,km/mol]": [[298, 61], [422, 66], [818, 99], [1830, 205], [3047, 26]], "atoms_Å": "Co 0.000 0.000 0.000; C -1.170 -1.229 -1.447; C 0.006 -0.839 -2.131; C 0.074 -0.051 -3.393; C 1.105 -1.342 -1.395; C 0.613 -2.054 -0.270; C -0.804 -1.983 -0.303; H -2.177 -0.981 -1.747; H 0.987 0.543 -3.441; H -0.775 0.627 -3.484; H 0.064 -0.714 -4.263; H 2.145 -1.197 -1.646; H 1.209 -2.570 0.467; H -1.482 -2.437 0.403; H 0.081 1.560 0.099"}}, {"species": "MeCpH", "name": "1-methylcyclopentadiene", "formula": "C6H8", "smiles": "CC1=CC=CC1", "spin": "singlet"}], "notes_on_the_results": {"doubts": ["ωB97M-V's reaction energy is 73 kJ/mol below CCSD(T)'s 214 (both electronic), so the main value is unsure.", "The reaction energy by ωB97M(2) lies 95 kJ/mol outside the range of ωB97M-V, PBE0-D3(BJ) and r²SCAN-D4. Either side may be wrong, as where one determinant describes a species badly.", "In ωB97M-V the quartet of Co(MeCp)2 is only 19 kJ/mol higher, which is too little to be sure of its spin.", "CCSD(T) is unsure for Co(MeCp)2, whose T1 diagnostic is 0.041.", "CCSD(T) is unsure for the saddle, whose T1 diagnostic is 0.042."]}, "run_times": ["search over shapes, conformers and spins, with the learned potential OrbMol-v2, 4 runs (2 to 27 atoms): 10 to 411 s each on 4 vCPUs (AMD EPYC).", "PBE0-D3(BJ) relaxations and vibrations, in the DFT code (27 atoms): 2,037 s on 16 vCPUs (AMD EPYC).", "single points in four functionals, with PBE0's charges and bond orders, in the DFT code, 3 runs (27 to 29 atoms): 378 to 556 s each on 16 vCPUs (AMD EPYC).", "PBE0-D3(BJ) relaxations and vibrations, in the DFT code, 2 runs (2 to 14 atoms): 3 to 38 s each on 4 vCPUs (AMD EPYC).", "single points in four functionals, with PBE0's charges and bond orders, in the DFT code, 2 runs (2 to 14 atoms): 10 to 54 s each on 4 vCPUs (AMD EPYC).", "PBE0-D3(BJ) relaxations and vibrations, in the DFT code (15 atoms): 554 s on 8 vCPUs (AMD EPYC).", "single points in four functionals, with PBE0's charges and bond orders, in the DFT code, 2 runs (15 atoms): 229 to 239 s each on 8 vCPUs (AMD EPYC).", "CCSD(T) in a triple-zeta basis, and MP2 in a quadruple-zeta one, in the DFT code, 2 runs (27 to 29 atoms): 264 to 302 s each on one H200.", "CCSD(T) in a triple-zeta basis, and MP2 in a quadruple-zeta one, in the DFT code (2 atoms): 3 s on 4 vCPUs (AMD EPYC).", "CCSD(T) in a triple-zeta basis, and MP2 in a quadruple-zeta one, in the DFT code, in which at least one calculation stopped for want of memory (15 atoms): 135 s on 16 vCPUs (AMD EPYC).", "CCSD(T) in a triple-zeta basis, and MP2 in a quadruple-zeta one, in the DFT code (15 atoms): 541 s on 32 vCPUs (AMD EPYC).", "CCSD(T) in a triple-zeta basis, and MP2 in a quadruple-zeta one, in the DFT code (14 atoms): 27 s on 16 vCPUs (AMD EPYC).", "search for the saddle point, with the learned potential OrbMol-v2 (29 atoms): 654 s on 4 vCPUs (AMD EPYC).", "PBE0-D3(BJ) saddle search and vibrations, in the DFT code (29 atoms): 468 s on 16 vCPUs (AMD EPYC)."]}